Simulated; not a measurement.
{"formula": "Ag2PO3F", "space_group": "C2/c", "property": "point defect", "of": {"defect": "C on O's site", "site": ["O", "8f", 0.1839, 0.3364, 0.3176]}, "method": {"name": "DD-RSH-CAM supercell at one k-point, with the atoms held where r²SCAN left them after a search in PBEsol, and corrected for its size", "program": "VASP 6.6.1, with our DFT code for the band gap and the permittivities, and pydefect 0.10.1 for the correction", "known_error": "Four deep acceptors' levels were 0.4 to 1.2 eV deeper than measured."}, "notes": ["Each charge's spin was chosen at a k-point that splits degenerate levels, and in PBEsol unless another came close there, so a higher one may be the true one. Only the nearest neighbours are listed, so longer bonds may be left out.", "The remaining notes are on the crystal's structure and ground state.", "r²SCAN puts Cu's and Ag's filled d levels too high, so such a compound's gap is typically 0.8 to 1.5 eV too narrow, and can close."], "caution": "Some of these results are doubtful; see the notes after them.", "values": {"host_band_gap_eV": 4.63, "stable_charges": [1, 0, -1, -2], "transition_levels": [{"charges": "+1/0", "above_valence_band_eV": 1.34, "below_conduction_band_eV": 3.29}, {"charges": "0/-1", "above_valence_band_eV": 2.98, "below_conduction_band_eV": 1.65}, {"charges": "-1/-2", "above_valence_band_eV": 4.09, "below_conduction_band_eV": 0.54}]}, "structure": {"cell": {"a": 9.35, "b": 5.446, "c": 14.825, "beta": 84.83}, "sites": [["Ag", "4a", 0, 0, 0], ["Ag", "4e", 0, 0.0336, 0.25], ["Ag", "8f", 0.1255, 0.4466, 0.6768], ["P", "8f", 0.1947, 0.4506, 0.883], ["O", "8f", 0.0802, 0.2547, 0.8751], ["O", "8f", 0.1539, 0.1491, 0.1146], ["O", "8f", 0.1839, 0.3364, 0.3176], ["F", "8f", 0.1571, 0.4339, 0.4805]], "relaxed_in": "r²SCAN", "starting_structure": "a measured one from the Crystallography Open Database"}, "ground_state": {"method": "r²SCAN", "program": "our DFT code", "energy_above_hull_meV_per_atom": 4, "magnetic_order": "none"}, "notes_on_the_results": {"notes": ["Charges from +2 to −2 were calculated, in a supercell of 112 atoms whose images lie 10.8 Å apart. There, at one mean-value k-point, away from Γ, VASP relaxed 18 defect structures with PBEsol, and then, with r²SCAN, the best at each charge that the defect held. A relaxation stops, often at its first step in the second functional, once it is predicted to gain under 4 meV more in the first or 8 meV in the second, and that gain is counted. One that runs out of steps may have up to 50 meV left. The size correction (after Kumagai and Oba) uses a static permittivity of 7.5 to 9.1 by axis. Of two sites it is on the one that is lowest at a charge of −2, by 0.54 eV in PBEsol. Its other charges were started only there, and on another site its levels may differ.", "VASP then ran DD-RSH-CAM on five of the defect's structures and on the perfect cell, with the atoms held. Those are the states that were stable in r²SCAN or might become so, and the hybrid hasn't tested any other charge. The valence-band top is the perfect cell's highest level, moved by r²SCAN's step from its k-point to the true top, and the gap of 4.6 eV is DD-RSH-CAM's by our DFT code. DD-RSH-CAM's share of exact exchange falls from 100% at short range to 30% at long range, which is the inverse of the crystal's electronic permittivity, and is half way between at 0.3 Å.", "As the Fermi level rises through the gap, the defect's charge goes from +1 to 0, then −1, then −2. (+1/0) lies 1.34 eV above the valence-band top and 3.29 eV below the conduction-band bottom. (0/−1) lies 2.98 eV above the valence-band top and 1.65 eV below the conduction-band bottom. (−1/−2) lies 4.09 eV above the valence-band top and 0.54 eV below the conduction-band bottom.", "Counting from the valence-band top, the study from r²SCAN's energies, in HSE06's gap of 2.7 eV, has (+1/0) at 0.99 eV; (0/−1) at 1.85 eV; (−1/−2) at 2.59 eV. That puts (+1/0) 1.69 eV, (0/−1) 0.82 eV and (−1/−2) 0.09 eV below HSE06's conduction-band bottom.", "At a charge of −2, it has 1 P at 1.71 Å and 4 Ag at 2.14 to 2.18 Å, where O had 1 P at 1.52 Å, and lies 0.6 Å off the site, and one Ag atom has moved 1.2 Å towards the defect's site. At a charge of −1, with one unpaired electron and 58% of the atoms' spin on one C and one Ag, it has 1 P at 1.73 Å and 4 Ag at 2.15 to 2.23 Å, where O had 1 P at 1.52 Å, and lies 0.5 Å off the site, and 2 Ag atoms have moved 0.8 to 0.9 Å towards the defect's site. At a charge of 0, with two unpaired electrons and 38% of the atoms' spin on one C, it has 1 P at 1.74 Å and 4 Ag at 2.16 to 2.21 Å, where O had 1 P at 1.52 Å, and lies 0.6 Å off the site, and 2 Ag atoms have moved 0.7 to 0.9 Å towards the defect's site. At a charge of +1, with one unpaired electron and 58% of the atoms' spin on one C and one Ag, it has 1 P at 1.75 Å and 4 Ag at 2.14 to 2.22 Å, where O had 1 P at 1.52 Å, and lies 0.6 Å off the site, and one Ag atom has moved 1.0 Å towards the defect's site.", "At a charge of +2, DD-RSH-CAM leaves a force of 3.3 eV/Å, net of any in the perfect cell, on an atom of a localised state that misses being stable by 0.40 eV, so that state might gain up to some tenths of an eV by relaxing.", "It didn't settle on every site, so a lower one may have been missed. Not every starting structure settled in the search for a distortion that traps a hole at a charge of −2, so a lower state at a charge of −1 may have been missed.", "In r²SCAN another spin lay about as low at a charge of 0. The hybrid wasn't run with that spin, so such a charge may be more stable than it seems here.", "In the study in r²SCAN, the last hole at a charge of +1 is bound hardly more deeply, if at all, than one that traps itself in the perfect crystal, which gains 0.93 eV with its self-interaction avoided. So it may belong or pass to the host, and that charge may not be stable. In our tests on nine oxides of Zn, Cd or main-group metals, DD-RSH-CAM's gap was always wider than the measured one, by 0.7 eV on average. So this gap may be too wide, and levels may lie nearer one edge or both than is given."]}, "run_times": {"this_property": ["Our DFT code, r²SCAN DFPT permittivity and Born charges with their ground state (28 atoms, 72 k-points, further k-points of its own for the field's response): 2.6 min on 16 vCPUs (AMD EPYC).", "Our DFT code, RPA@r²SCAN dielectric matrix at one q-point with its ground state (28 atoms, 3 k-points, 1,568 empty bands, 150 eV screening cutoff): 61 s on 16 vCPUs (AMD EPYC).", "Our DFT code, DD-RSH-CAM single point (28 atoms, 42 k-points): 7.1 min on 16 vCPUs (AMD EPYC).", "Our DFT code, DD-RSH-CAM's screened stand-in single point with band energies (28 atoms, 42 k-points, bands at 2 k-points): 6.6 min on 16 vCPUs (AMD EPYC).", "Our DFT code, r²SCAN single point (28 atoms, 24 k-points): 15 s on 4 vCPUs (AMD EPYC).", "Our DFT code, HSE06 single point with band energies (28 atoms, 42 k-points, bands at 2 k-points): 7.6 min on 16 vCPUs (AMD EPYC).", "Our DFT code, r²SCAN single point with band energies (28 atoms, 54 k-points, bands at 4 k-points): 11 s on 16 vCPUs (AMD EPYC).", "Our DFT code, r²SCAN DFPT Γ-point phonons, permittivity and Born charges with their ground state (28 atoms, 72 k-points, further k-points of its own for the field's response): 6.0 min on 16 vCPUs (AMD EPYC).", "pydefect, finite-size charge corrections, 29 runs: 2 to 5 s each on 4 vCPUs, summing to 82 s.", "Its runs, timed or not, include those on the perfect crystal, and the semilocal search for the defect's structures."]}}